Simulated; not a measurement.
{"formula": "NaAsSe2", "space_group": "Pc", "property": "Bader charges", "method": {"name": "r²SCAN+rVV10, with Bader's analysis of the density", "program": "our DFT code", "known_error": "In our tests on over 100 crystals, our DFT code's and VASP's mean charges of an element differed by 0.01 e in the median, and by about 0.3 e at most, in perchlorates, where our DFT code's match a calculation with all the electrons."}, "notes": ["Sites are numbered by element in the order of the structure's list, and are given only where an element's atoms differ by 0.05 e or more.", "A Bader charge is not an oxidation state: in a salt it's usually smaller, and in an alloy it also counts how the atoms share the space.", "Our own script averages the atoms' charges, and gives any maximum of the density on a bond between two like atoms of a non-metal or metalloid to those atoms.", "The remaining notes are on the crystal's structure and ground state.", "The gap in r²SCAN+rVV10 is typically 20 to 30% too narrow, by our tests."], "structure": {"cell": {"a": 11.676, "b": 5.906, "c": 11.849, "beta": 90.71}, "sites": [["Na", "2a", 0, 0.003, 0], ["Na", "2a", 0.2439, 0.4865, 0.4927], ["Na", "2a", 0.5002, 0.0234, 0.4734], ["Na", "2a", 0.7409, 0.0273, 0.237], ["As", "2a", 0.2296, 0.0413, 0.7749], ["As", "2a", 0.4779, 0.407, 0.7401], ["As", "2a", 0.7316, 0.4268, 0.9641], ["As", "2a", 0.9801, 0.4852, 0.789], ["Se", "2a", 0.0146, 0.0835, 0.7495], ["Se", "2a", 0.2508, 0.015, 0.9711], ["Se", "2a", 0.2654, 0.449, 0.7423], ["Se", "2a", 0.4889, 0.0144, 0.723], ["Se", "2a", 0.516, 0.4747, 0.9411], ["Se", "2a", 0.7493, 0.0345, 0.9868], ["Se", "2a", 0.768, 0.4734, 0.7605], ["Se", "2a", 0.9901, 0.4951, 0.4854]], "relaxed_in": "r²SCAN+rVV10", "starting_structure": "a measured one from the Crystallography Open Database"}, "values": {"mean_charges_e": {"Na": 0.85, "As": 0.56, "Se": -0.7}, "charges_of_unlike_sites_e": {"As1": 0.58, "As2": 0.52, "As3": 0.59, "As4": 0.53, "Se1": -0.63, "Se2": -0.86, "Se3": -0.56, "Se4": -0.76, "Se5": -0.64, "Se6": -0.86, "Se7": -0.56, "Se8": -0.76}, "mean_basin_volumes_Å3": {"Na": 9.6, "As": 22.2, "Se": 35.2}}, "ground_state": {"method": "r²SCAN+rVV10", "program": "our DFT code", "energy_above_hull_meV_per_atom": 0, "magnetic_order": "none"}, "run_times": {"this_property": ["Our DFT code, r²SCAN+rVV10 single point with Bader charges (32 atoms, 60 k-points): 67 s on 16 vCPUs (AMD EPYC)."]}}